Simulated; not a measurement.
{"material": "amorphous Ge₂₇As₂₃Se₃₁S₁₉", "nominal_atomic_percent": {"As": 23.0, "Ge": 27.0, "S": 19.0, "Se": 31.0}, "how_its_cells_were_made": "A learned potential (a NEP) cooled 6 melts of about 100 atoms (starting temperature 1200 K) at 0.7 K/ps, under 0.3 GPa, and another, PET-MAD, annealed them. VASP, in r²SCAN+rVV10 without spin, then relaxed each glass's atoms and volume at 0 K. The melts were cooled under a load, which was chosen to bring six trial glasses near their measured densities. So fast a quench leaves more disorder than a real glass has, and the composition may really crystallise or unmix.", "cell": "Number 2 of 6. One cell's values scatter about the glass's.", "atoms_in_the_cell": {"As": 24, "Ge": 28, "S": 20, "Se": 32}, "structure": {"method": "A learned potential's quench, last relaxed in r²SCAN+rVV10 by our DFT code.", "cubic_cell_side_angstrom": 14.304, "positions_angstrom": {"As": [[0.44, 5.98, 1.04], [10.3, 8.91, 12.84], [6.52, 4.43, 12.67], [2.69, 4.93, 12.72], [0.93, 0.06, 5.43], [5.55, 5.95, 0.1], [9.55, 9.99, 10.73], [4.97, 6.52, 10.56], [11.0, 5.08, 11.73], [10.54, 8.57, 5.95], [13.26, 4.4, 12.54], [3.98, 7.04, 12.73], [5.94, 2.78, 1.74], [4.36, 10.86, 5.68], [0.45, 13.66, 12.7], [11.64, 7.4, 11.34], [13.43, 2.64, 10.73], [13.39, 8.02, 1.62], [12.05, 8.69, 7.94], [4.54, 4.17, 11.21], [12.21, 11.11, 8.09], [7.25, 0.86, 2.58], [8.65, 2.04, 7.1], [10.16, 7.98, 9.44]], "Ge": [[11.67, 11.15, 10.44], [7.61, 9.91, 0.16], [2.92, 7.73, 9.43], [0.71, 5.22, 8.71], [13.73, 10.68, 4.91], [9.69, 3.13, 9.06], [2.92, 9.39, 11.61], [5.82, 7.28, 5.1], [11.87, 4.16, 9.59], [5.32, 1.05, 9.74], [13.51, 1.07, 3.93], [10.81, 0.98, 6.42], [4.04, 1.2, 4.13], [13.18, 4.15, 1.78], [11.28, 5.26, 2.92], [13.77, 12.61, 1.63], [5.65, 11.83, 12.33], [6.92, 9.8, 2.98], [7.24, 4.96, 7.52], [3.96, 4.46, 6.2], [2.75, 13.42, 11.93], [10.59, 14.3, 9.81], [9.48, 2.51, 0.16], [0.07, 11.22, 12.87], [4.47, 12.25, 8.93], [10.08, 11.9, 7.2], [8.76, 4.6, 2.77], [14.01, 7.31, 3.89]], "S": [[11.61, 13.17, 11.41], [1.77, 9.94, 13.55], [5.05, 5.29, 4.43], [7.5, 7.78, 3.74], [9.14, 4.72, 0.46], [8.21, 8.08, 13.34], [5.38, 3.71, 7.74], [6.03, 12.97, 10.39], [12.12, 2.31, 5.22], [12.87, 5.34, 7.99], [12.41, 6.01, 4.76], [8.71, 4.1, 6.06], [13.59, 10.13, 11.09], [12.08, 0.64, 8.28], [5.24, 9.77, 11.76], [5.64, 9.59, 1.14], [4.05, 1.53, 1.94], [4.12, 12.76, 13.6], [8.84, 10.37, 1.98], [0.97, 6.72, 10.3]], "Se": [[3.4, 1.25, 11.26], [4.17, 14.2, 7.72], [12.57, 2.77, 14.18], [9.58, 1.74, 11.02], [10.33, 13.27, 5.28], [1.66, 6.18, 3.12], [11.2, 7.2, 1.47], [9.34, 2.05, 2.83], [3.63, 4.62, 0.61], [1.12, 3.03, 9.46], [1.25, 13.82, 0.64], [11.51, 10.07, 4.28], [0.46, 8.73, 5.73], [2.71, 2.6, 5.56], [5.28, 10.31, 7.87], [8.77, 10.01, 6.71], [7.78, 11.98, 13.3], [6.68, 7.23, 7.31], [6.31, 1.1, 4.82], [14.23, 12.48, 6.44], [0.7, 11.09, 2.97], [12.13, 14.06, 2.48], [0.45, 2.81, 2.95], [6.27, 11.59, 4.38], [2.47, 11.74, 10.19], [8.13, 4.83, 9.69], [12.56, 11.28, 0.11], [2.63, 13.58, 3.94], [8.81, 13.2, 8.74], [6.5, 2.24, 13.77], [2.29, 6.03, 7.0], [3.93, 8.66, 4.83]]}}, "density": {"method": "The volume that VASP's r²SCAN+rVV10 gave after the learned potential's quench.", "known_error": "It was about 4% under the measured density in 32 chalcogenide glasses and films.", "g_per_cm3": 3.97}, "thermal_conductivity": {"method": "Calculated by the harmonic theory of Allen and Feldman, in r²SCAN+rVV10 without spin, by our plane-wave PAW DFT code. That relaxed the cell's atoms again at its volume, to 0.003 eV/Å, and found its force constants by perturbation theory, at 300 eV and Γ. They were interpolated to 4×4×4 wavevectors, with the long-ranged forces of the Born charges. A mode's diffusivity sums its couplings to the others by the heat flux, and we gave that sum's delta function a Gaussian's standard deviation of 0.47 meV, which is four spacings of the lower half of the modes. The modes have Bose–Einstein statistics, and the structure is frozen at every temperature. Anharmonicity, the long free paths of sound waves, any electrons' heat and a film's interfaces are left out.", "known_error": "It usually reads low, and it failed its check on changes. For about 35 chalcogenide glasses and films at room temperature, it gave a median of about 0.75 of the measured value, and 0.6 to 1.15 for eight in ten. Most bulk selenides read about 0.7, as did Ge₂Sb₂Te₅, the best-measured film, while one laboratory's films and two Te-rich glasses mostly read high. It followed the changes among bulk Ge–Ga–Se glasses, but among like tellurides it did worse than assuming none. Other temperatures are unchecked, and many such glasses soften or crystallise below 600 K.", "at_300_k_w_per_m_k": 0.158, "along_x_y_and_z_at_300_k_w_per_m_k": [0.143, 0.163, 0.168], "by_temperature_w_per_m_k": {"100 K": 0.14, "150 K": 0.15, "200 K": 0.154, "250 K": 0.157, "300 K": 0.158, "400 K": 0.16, "500 K": 0.16, "600 K": 0.161}}, "dielectric_response": {"method": "Perturbation theory in r²SCAN+rVV10 by our DFT code, on one shifted k-point, with the ions' part from the harmonic modes at Γ. One soft mode can dominate that part in a cell.", "known_error": "These weren't checked against measurements, and defect levels in a quenched cell's gap can inflate them. In 99 chalcogenide cells the electronic constant was a median 6% above that of a method in VASP, and the static one 9%.", "electronic_dielectric_constant": 7.21, "static_dielectric_constant": 10.7, "mean_born_charges_e": {"As": 0.34, "Ge": 2.3, "S": -1.63, "Se": -1.25}}, "run_times": ["r²SCAN+rVV10 relaxation, perturbation theory with a field and Allen–Feldman sums in our DFT code (104 atoms): 901 s on 16 vCPUs (AMD EPYC)."]}